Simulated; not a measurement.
{"stack_from_the_bottom_up": "RhAl(110) | 7 atomic planes of Ti-terminated TiN(111) | RhAl(110)", "subject": "The electrical resistance and the adhesion of a thin crystalline layer between two conductors, as at the floor of a via in a chip's wiring.", "series": ["Conductors on both sides of 7 atomic planes of Ti-terminated TiN(111) (what changes is the conductor, and with it the match of the lattices)", "Liners between two crystals of RhAl(110) (what changes is the liner, which is one sheet, a film of about 1 nm, or a few such films)"], "method": {"structure": "Plane-wave PAW r²SCAN in our DFT code, at 0 K, with a smooth cutoff centred on 510 eV and no spin–orbit coupling. The slab has 190 atoms and 76 Å², with vacuum beyond it and a dipole correction. Its crystals share one plane lattice, at which each bulk was relaxed along the normal. Each lead's outer planes keep that bulk's spacing, and the upper ones move as one block. The rest was relaxed with 10 k-points in the plane and 0.2 eV of Gaussian smearing, without spin.", "search": "The learned potentials PET-MAD-XS and PET-MAD proposed forms, in 360 relaxations and short anneals. Those varied each crystal's translation and twin, and the number of each lead's atoms at its face (by whole formula units), which come from or go to its bulk. 2 of 2 independent searches ended within 0.01 J/m² of PET-MAD's lowest. r²SCAN relaxed 4 forms, and the lowest that kept both leads' crystals whole is given, whose start PET-MAD had put 0.04 J/m² over its own. The faces, their terminations and orientation, and the repeat were chosen, and not searched. The interfaces were kept sharp, so mixing and reaction weren't tried.", "resistance": "Landauer transmission at zero bias between two semi-infinite perfect crystals, from plane-wave PAW DFT in our DFT code, in r²SCAN, PBEsol and LAK (the meta-GGA of Lebeda, Aschebrock and Kümmel), all on one structure. The junction's potential comes from a slab of 310 atoms, with about 15 Å or more of each crystal, k-points that span 38 Å or more, a Gaussian smearing of 0.1 eV and no search for lower electronic states. Each crystal's potential comes from a bulk run of its own. The plane waves fade out smoothly around 510 eV in r²SCAN, 480 eV in PBEsol and 570 eV in LAK. The conductance per area, G, is averaged over the electrons' energies at 300 K, with the atoms at rest, and is summed over 74 inequivalent k-points in r²SCAN, on a fixed mesh of 18×8. With G₁ and G₂ the perfect crystals' ballistic conductances, the specific resistance is 1/G − (1/G₁ + 1/G₂)/2, a formula that takes the arriving electrons' directions to be randomised. 1 fΩ m² is 10⁻¹⁵ Ω m².", "adhesion": "The work of adhesion parts two materials. A bare lead is left with a perfect, pure face, for which any atoms come from or go to its bulk, and a film stays on its other side. The stack has the same layers from both ends, so only its upper side was parted. Each half keeps the stack's plane lattice, and was shaken and relaxed by r²SCAN, with no search for reconstructions. The energies are single points with 22 k-points and 0.15 eV of smearing, extrapolated to none, each with a search for lower electronic states, which tries other magnetic orders in r²SCAN only. PBEsol and RPBE use r²SCAN's structures, scaled evenly to their own mean volume of the two leads."}, "checks_and_errors": {"resistance": "This method missed its lab check. On sharp joins of 27 pairs of elemental metals, the main method differed from the resistances measured in cold, mostly sputtered multilayers by a factor of 1.8 on average, with 16 too high, and several off by over threefold. A magnet counted by a quarter of the sum of its two spins' resistances. Without the 4 pairs that mix most in those samples the mean factor was 1.6. Where two pairs' measurements differ by over 75%, it ordered them rightly 83% of the time. Through a layer of h-BN it was many orders of magnitude under the one measurement, whose transferred sheet may not have been in clean contact. We found no usable measurement for a conducting liner, a residue or a compound's join. As a second code, SIESTA with TBtrans repeated 88 of our smaller junctions in PBEsol, on the same structures and by the same formula. Of those, 53 had a liner or residue, and 81 were drawn at random. It gave no result on 2 more. It hadn't finished 2 more. Our DFT code's whole resistance differed from SIESTA's by a median 1.9%, and by at most 17%.", "adhesion": "Works of adhesion missed our lab check, on 12 similar pairs, nearly all with Cu. Clean cells at 0 K differed from the measurements, most of which were made hot, by 99% of their size on average (10 too high).", "our_tests_of_these_stacks": "In 12 stacks, longer leads with refined k-points moved the resistance by under 4%, but by 9% through graphene. In eight, denser k-points moved the work by under 1%. Relaxing 4 Å more of each lead moved the work by up to 3%, and the resistance by up to 4% in six joins and by 5, 9 and 21% through three crystalline films. In 11 such stacks drawn at random, a search of twice the effort from another seed found a form over 0.01 J/m² lower once, by 0.08 J/m². The match matters more: Mo(001) | TiN(001) | Mo(001) had about three times the resistance and twice the adhesion with Mo[100] along TiN[110], atom for atom, as with their cube axes aligned, at 8:9 cells. ", "limits": "The film has no vacancies or grain boundaries, and its atoms are at rest, so it lacks a real film's own resistivity, and its resistance needn't rise with its thickness. A real liner is often amorphous, off its formula or oxidised. A small repeat has no widely spaced misfit dislocations, and fixes the crystals' orientation and strain."}, "layers_in_r²SCAN": {"lower RhAl": {"crystal": "CsCl type", "surface_cells": 6, "principal_strains_in_the_plane_percent": [0.8, 0.2], "strain_along_the_normal_percent": -0.4}, "TiN": {"crystal": "rock salt", "surface_cells": 10, "principal_strains_in_the_plane_percent": [-0.3, -1.7], "height_from_its_lowest_atom_to_its_highest_A": 7.33, "mean_and_largest_distance_of_an_atom_from_its_crystal's_site_A": [0.05, 0.14], "least_angle_between_its_closest_rows_of_metal_atoms_and_those_of_the_crystal_below_deg": 19}, "upper RhAl": {"crystal": "CsCl type", "surface_cells": 6, "principal_strains_in_the_plane_percent": [0.8, 0.2], "strain_along_the_normal_percent": -0.4, "least_angle_between_its_closest_rows_of_metal_atoms_and_those_of_the_crystal_below_deg": 19}, "atoms_added_to_the_lower_and_the_upper_lead's_perfect_face": [0, 0]}, "resistance": {"by_method": {"r²SCAN": {"specific_resistance_fOhm_m2": 7.85, "conductance_per_fOhm_m2": 0.09695, "perfect_crystal's_ballistic_conductance_per_fOhm_m2": 0.405, "percent_of_channels_reflected": 76.1, "change_in_the_resistance_on_every_other_k_point_percent": -1.1}, "PBEsol": {"specific_resistance_fOhm_m2": 7.49, "conductance_per_fOhm_m2": 0.101, "perfect_crystal's_ballistic_conductance_per_fOhm_m2": 0.415, "percent_of_channels_reflected": 75.6, "change_in_the_resistance_on_every_other_k_point_percent": 0.9}, "LAK": {"specific_resistance_fOhm_m2": 8.3, "conductance_per_fOhm_m2": 0.09216, "perfect_crystal's_ballistic_conductance_per_fOhm_m2": 0.391, "percent_of_channels_reflected": 76.4, "change_in_the_resistance_on_every_other_k_point_percent": -0.9}}, "range_across_methods_as_percent_of_their_mean": 10.3, "what_it_adds_to_a_via_of_10_by_10_nm_in_r²SCAN_ohm": 78.5}, "adhesion": {"TiN | upper RhAl": {"work_of_adhesion_J_m2": {"r²SCAN": 3.84, "PBEsol": 4.0, "RPBE": 3.27}, "work_functions_of_the_parted_faces_in_r²SCAN_eV": {"lower half": 4.55, "upper half": 4.9}}}, "other_low_forms": [{"r²SCAN_energy_over_the_given_form_J_m2": 0.007, "r²SCAN_specific_resistance_fOhm_m2": 7.66}], "with_copper_for_comparison": {"Cu(111) | 7 atomic planes of Ti-terminated TiN(111) | Cu(111)": {"specific_resistance_fOhm_m2": {"r²SCAN": 3.88, "PBEsol": 3.66, "LAK": 4.08}, "work_of_adhesion_J_m2": {"r²SCAN": 3.7, "PBEsol": 3.89, "RPBE": 3.01}}}, "bonds_and_charges_in_r²SCAN": {"lower RhAl | TiN": {"spacing_of_the_two_first_layers_A": 2.37, "their_ranges_of_heights_A": [0.18, 0.11], "pairs_of_the_two_materials": {"Al-N": {"shortest_A": 3.56}, "Al-Ti": {"shortest_A": 2.65, "within_3.19_A": {"per_nm2": 18.4, "mean_A": 2.9}}, "Rh-N": {"shortest_A": 3.54}, "Rh-Ti": {"shortest_A": 2.46, "within_3.44_A": {"per_nm2": 22.4, "mean_A": 2.93}}}, "atoms_at_the_interface": {"lower RhAl": {"Al": {"atoms": 6, "mean_bader_charge_e": 1.56}, "Rh": {"atoms": 6, "mean_bader_charge_e": -2.2}}, "TiN": {"Ti": {"atoms": 10, "mean_bader_charge_e": 1.37}}}}, "TiN | upper RhAl": {"spacing_of_the_two_first_layers_A": 2.37, "their_ranges_of_heights_A": [0.11, 0.18], "pairs_of_the_two_materials": {"N-Al": {"shortest_A": 3.56}, "N-Rh": {"shortest_A": 3.54}, "Ti-Al": {"shortest_A": 2.65, "within_3.19_A": {"per_nm2": 18.4, "mean_A": 2.9}}, "Ti-Rh": {"shortest_A": 2.46, "within_3.44_A": {"per_nm2": 22.4, "mean_A": 2.93}}}, "atoms_at_the_interface": {"TiN": {"Ti": {"atoms": 10, "mean_bader_charge_e": 1.37}}, "upper RhAl": {"Rh": {"atoms": 6, "mean_bader_charge_e": -2.21}, "Al": {"atoms": 6, "mean_bader_charge_e": 1.56}}}}, "the leads' deeper relaxed planes": {"lower RhAl": {"Al": {"atoms": 12, "mean_bader_charge_e": 2.12}, "Rh": {"atoms": 12, "mean_bader_charge_e": -2.13}}, "upper RhAl": {"Rh": {"atoms": 12, "mean_bader_charge_e": -2.13}, "Al": {"atoms": 12, "mean_bader_charge_e": 2.12}}}, "net_bader_charge_e_per_nm2": {"lower RhAl": -5.5, "TiN": 11.0, "upper RhAl": -5.5}}, "notes": ["r²SCAN found moments of up to 0.7 μB in the lower half, counting the slab's far faces.", "PBEsol found moments of up to 0.6 μB in the lower half, counting the slab's far faces.", "RPBE found moments of up to 0.7 μB in the lower half, counting the slab's far faces."], "structure": {"about": "The relaxed slab. Its first 24 atoms and its next 24 are perfect crystal, which the lower and the upper lead continue.", "cell_A": [[5.1671, 0.0, 0.0], [0.0, 14.7156, 0.0], [0.0, 0.0, 42.0]], "atoms_A": [["Al", 0.861, 9.81, 8.598], ["Al", 4.306, 12.263, 8.598], ["Al", 2.584, 0.0, 8.598], ["Al", 0.861, 2.453, 8.598], ["Al", 4.306, 4.905, 8.598], ["Al", 2.584, 7.358, 8.598], ["Rh", 3.445, 9.81, 8.598], ["Rh", 1.722, 12.263, 8.598], ["Rh", 0.0, 0.0, 8.598], ["Rh", 3.445, 2.453, 8.598], ["Rh", 1.722, 4.905, 8.598], ["Rh", 0.0, 7.358, 8.598], ["Al", 4.306, 8.584, 6.5], ["Al", 2.584, 11.037, 6.5], ["Al", 0.861, 13.489, 6.5], ["Al", 4.306, 1.226, 6.5], ["Al", 2.584, 3.679, 6.5], ["Al", 0.861, 6.132, 6.5], ["Rh", 1.722, 8.584, 6.5], ["Rh", 0.0, 11.037, 6.5], ["Rh", 3.445, 13.489, 6.5], ["Rh", 1.722, 1.226, 6.5], ["Rh", 0.0, 3.679, 6.5], ["Rh", 3.445, 6.132, 6.5], ["Rh", 0.853, 14.502, 33.198], ["Rh", 2.575, 12.049, 33.198], ["Rh", 4.297, 9.596, 33.198], ["Rh", 0.853, 7.144, 33.198], ["Rh", 2.575, 4.691, 33.198], ["Rh", 4.297, 2.239, 33.198], ["Al", 3.436, 14.502, 33.198], ["Al", 5.159, 12.049, 33.198], ["Al", 1.714, 9.596, 33.198], ["Al", 3.436, 7.144, 33.198], ["Al", 5.159, 4.691, 33.198], ["Al", 1.714, 2.239, 33.198], ["Rh", 4.297, 13.275, 35.296], ["Rh", 0.853, 10.823, 35.296], ["Rh", 2.575, 8.37, 35.296], ["Rh", 4.297, 5.918, 35.296], ["Rh", 0.853, 3.465, 35.296], ["Rh", 2.575, 1.012, 35.296], ["Al", 1.714, 13.275, 35.296], ["Al", 3.436, 10.823, 35.296], ["Al", 5.159, 8.37, 35.296], ["Al", 1.714, 5.918, 35.296], ["Al", 3.436, 3.465, 35.296], ["Al", 5.159, 1.012, 35.296], ["Al", 0.965, 13.506, 14.912], ["Al", 4.252, 1.138, 14.84], ["Al", 2.619, 3.726, 14.77], ["Al", 0.781, 6.108, 14.925], ["Al", 4.211, 8.665, 14.884], ["Al", 2.674, 10.99, 14.897], ["Rh", 3.482, 13.456, 14.931], ["Rh", 1.669, 1.325, 14.947], ["Rh", 0.004, 3.608, 14.948], ["Rh", 3.425, 6.136, 14.955], ["Rh", 1.608, 8.503, 14.932], ["Rh", 0.138, 11.108, 14.918], ["Al", 4.336, 12.264, 12.825], ["Al", 2.586, -0.006, 12.835], ["Al", 0.852, 2.459, 12.785], ["Al", 4.3, 4.907, 12.828], ["Al", 2.562, 7.355, 12.835], ["Al", 0.866, 9.805, 12.835], ["Rh", 1.758, 12.273, 12.738], ["Rh", 0.017, -0.008, 12.78], ["Rh", 3.443, 2.442, 12.755], ["Rh", 1.701, 4.92, 12.771], ["Rh", 5.133, 7.342, 12.754], ["Rh", 3.446, 9.813, 12.789], ["Al", 2.587, 11.041, 10.677], ["Al", 0.874, 13.483, 10.678], ["Al", 4.312, 1.22, 10.674], ["Al", 2.577, 3.68, 10.677], ["Al", 0.846, 6.141, 10.675], ["Al", 4.304, 8.578, 10.683], ["Rh", -0.003, 11.028, 10.7], ["Rh", 3.465, 13.498, 10.688], ["Rh", 1.724, 1.221, 10.695], ["Rh", 5.161, 3.683, 10.693], ["Rh", 3.425, 6.124, 10.69], ["Rh", 1.725, 8.588, 10.703], ["Ti", 4.793, 7.672, 17.289], ["Ti", 2.188, 9.247, 17.24], ["Ti", 4.658, 10.649, 17.246], ["Ti", 2.1, 12.182, 17.289], ["Ti", 4.701, 13.649, 17.271], ["Ti", 2.162, 0.356, 17.231], ["Ti", 4.766, 1.889, 17.344], ["Ti", 2.093, 3.291, 17.331], ["Ti", 4.734, 4.828, 17.252], ["Ti", 2.172, 6.271, 17.296], ["N", 0.434, 9.215, 18.388], ["N", 2.989, 10.702, 18.456], ["N", 0.389, 12.151, 18.412], ["N", 3.006, 13.624, 18.436], ["N", 0.436, 0.382, 18.423], ["N", 3.021, 1.847, 18.419], ["N", 0.418, 3.34, 18.453], ["N", 3.007, 4.783, 18.418], ["N", 0.449, 6.255, 18.464], ["N", 3.025, 7.747, 18.393], ["Ti", 1.301, 7.75, 19.629], ["Ti", 3.867, 9.214, 19.635], ["Ti", 1.276, 10.682, 19.623], ["Ti", 3.865, 12.156, 19.632], ["Ti", 1.286, 13.637, 19.651], ["Ti", 3.859, 0.39, 19.648], ["Ti", 1.31, 1.844, 19.647], ["Ti", 3.886, 3.335, 19.654], ["Ti", 1.281, 4.799, 19.643], ["Ti", 3.882, 6.266, 19.628], ["N", 2.15, 9.22, 20.887], ["N", 4.738, 10.686, 20.895], ["N", 2.151, 12.156, 20.898], ["N", 4.732, 13.626, 20.901], ["N", 2.153, 0.376, 20.909], ["N", 4.734, 1.851, 20.91], ["N", 2.148, 3.321, 20.903], ["N", 4.735, 4.798, 20.898], ["N", 2.156, 6.275, 20.893], ["N", 4.736, 7.745, 20.886], ["Ti", 2.994, 7.752, 22.149], ["Ti", 0.444, 9.206, 22.148], ["Ti", 3.017, 10.675, 22.145], ["Ti", 0.438, 12.156, 22.164], ["Ti", 3.026, 13.629, 22.174], ["Ti", 0.436, 0.382, 22.161], ["Ti", 3.001, 1.845, 22.168], ["Ti", 0.421, 3.33, 22.169], ["Ti", 3.023, 4.796, 22.153], ["Ti", 0.418, 6.261, 22.143], ["N", 3.867, 9.214, 23.374], ["N", 1.297, 10.688, 23.36], ["N", 3.913, 12.161, 23.385], ["N", 1.314, 13.61, 23.34], ["N", 3.868, 0.381, 23.408], ["N", 1.278, 1.849, 23.404], ["N", 3.854, 3.341, 23.334], ["N", 1.297, 4.813, 23.378], ["N", 3.886, 6.256, 23.343], ["N", 1.284, 7.749, 23.377], ["Ti", 4.706, 7.707, 24.453], ["Ti", 2.141, 9.241, 24.565], ["Ti", 4.768, 10.663, 24.526], ["Ti", 2.202, 12.13, 24.508], ["Ti", 4.812, 13.662, 24.55], ["Ti", 2.114, 0.348, 24.557], ["Ti", 4.678, 1.924, 24.508], ["Ti", 2.131, 3.325, 24.5], ["Ti", 4.737, 4.768, 24.545], ["Ti", 2.211, 6.304, 24.465], ["Rh", 0.872, 3.458, 26.842], ["Rh", 2.69, 1.093, 26.865], ["Rh", 4.16, 13.203, 26.877], ["Rh", 0.816, 10.854, 26.865], ["Rh", 2.625, 8.27, 26.849], ["Rh", 4.289, 5.987, 26.849], ["Al", 3.517, 3.487, 26.872], ["Al", 0.086, 0.93, 26.913], ["Al", 1.623, 13.32, 26.9], ["Al", 3.332, 10.804, 26.883], ["Al", 0.041, 8.456, 26.959], ["Al", 1.674, 5.869, 27.024], ["Rh", 4.331, 2.253, 29.043], ["Rh", 0.852, 14.498, 29.008], ["Rh", 2.539, 12.038, 29.058], ["Rh", 4.279, 9.603, 29.016], ["Rh", 0.852, 7.153, 29.041], ["Rh", 2.595, 4.676, 29.025], ["Al", 1.735, 2.241, 28.962], ["Al", 3.431, 14.506, 28.961], ["Al", 5.129, 12.047, 28.971], ["Al", 1.71, 9.601, 28.962], ["Al", 3.444, 7.137, 29.012], ["Al", -0.004, 4.688, 28.969], ["Rh", 2.572, 1.008, 31.094], ["Rh", 4.3, 13.283, 31.097], ["Rh", 0.831, 10.814, 31.108], ["Rh", 2.572, 8.375, 31.101], ["Rh", 4.302, 5.912, 31.104], ["Rh", 0.872, 3.472, 31.106], ["Al", 5.161, 1.018, 31.113], ["Al", 1.711, 13.27, 31.119], ["Al", 3.423, 10.829, 31.118], ["Al", 5.152, 8.376, 31.122], ["Al", 1.72, 5.916, 31.119], ["Al", 3.451, 3.455, 31.121]]}, "run_times": ["r²SCAN relaxation of a bulk crystal, in our DFT code (2 atoms): 10 s on 16 vCPUs (AMD EPYC).", "r²SCAN relaxation of a bulk crystal, in our DFT code (2 atoms): 5 s on 8 vCPUs (AMD EPYC).", "r²SCAN relaxation of the bulk crystals on their common plane lattice, in our DFT code (2 atoms): 62 s on 16 vCPUs (AMD EPYC).", "search for the stack's forms with the learned potentials PET-MAD-XS and PET-MAD, 2 runs (190 atoms): 744 to 1,042 s each on 16 vCPUs (AMD EPYC, Intel Xeon).", "r²SCAN relaxation of the stack, in our DFT code, 4 runs (188 to 190 atoms): 338 to 1,243 s each on 32 vCPUs (AMD EPYC, AMD EPYC 9755, Intel Xeon).", "r²SCAN single point of a strained bulk crystal, in our DFT code (2 atoms): 122 s on 16 vCPUs (Intel Xeon).", "r²SCAN single point, in our DFT code, 2 runs (190 atoms): 4,593 to 4,974 s each on 32 vCPUs (AMD EPYC 9755).", "r²SCAN relaxation of one of the parted halves, in our DFT code, 2 runs (130 atoms): 19 to 34 s each on one H100.", "r²SCAN single point, in our DFT code, 2 runs (130 atoms): 268 to 276 s each on one H100.", "PBEsol relaxation of a bulk crystal, in our DFT code (2 atoms): 12 s on 16 vCPUs (AMD EPYC).", "PBEsol single point, in our DFT code, 2 runs (130 to 190 atoms): 39 to 47 s each on one H100.", "RPBE relaxation of a bulk crystal, in our DFT code (2 atoms): 14 s on 16 vCPUs (AMD EPYC).", "RPBE single point, in our DFT code, 2 runs (130 to 190 atoms): 31 to 44 s each on one H100.", "r²SCAN relaxation of one of the parted halves, in our DFT code (60 atoms): 94 s on 16 vCPUs (Intel Xeon 6975P-C).", "r²SCAN single point, in our DFT code (60 atoms): 587 s on 16 vCPUs (AMD EPYC).", "PBEsol single point, in our DFT code (60 atoms): 389 s on 16 vCPUs (Intel Xeon 6975P-C).", "RPBE single point, in our DFT code (60 atoms): 315 s on 16 vCPUs (AMD EPYC).", "r²SCAN transmission in our DFT code, 2 runs (310 atoms): 142 to 146 s each on one H100.", "PBEsol transmission in our DFT code (310 atoms): 127 s on one H100.", "LAK transmission in our DFT code (310 atoms): 164 s on one H100."]}